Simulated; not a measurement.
{"formula": "Y3Ni4Si4", "space_group": "Immm", "property": "plasma frequency and Fermi velocity", "method": {"name": "r²SCAN", "program": "The DFT code and BoltzTraP2 26.3.1", "known_error": "In our tests on 28 metals, its plasma frequencies missed the measured ones by 13% in the median and were mostly too high, most of all in the magnets Fe and FeSn, at 1.7 and 2.6 times the measured."}, "notes": ["BoltzTraP2 interpolated the bands from 520 irreducible k-points. The sums over the Fermi surface are at 300 K, without spin–orbit coupling. The plasma frequency is Drude's, unscreened. All electrons are taken to have one mean free path λ, which isn't calculated. Correlations that make electrons heavier are left out."], "structure": {"cell": {"a": 4.02, "b": 6.557, "c": 13.261}, "sites": [["Y", "2a", 0, 0, 0], ["Y", "4j", 0.5, 0, 0.3709], ["Ni", "8l", 0, 0.3045, 0.3219], ["Si", "4h", 0, 0.1872, 0.5], ["Si", "4i", 0, 0, 0.2182]], "relaxed_in": "r²SCAN", "starting_structure": "a calculated one from the Alexandria database"}, "values": {"plasma_frequency_eV": 2.72, "rms_fermi_velocity_1e5_m_per_s": 2.93, "resistivity_times_mean_free_path_1e-16_ohm_m2": 21.2, "lowest_plasma_frequency_eV": 2.34, "highest_plasma_frequency_eV": 3.2, "resistivity_times_mean_free_path_along_best_axis_1e-16_ohm_m2": 16.2, "resistivity_times_mean_free_path_along_worst_axis_1e-16_ohm_m2": 27.2}, "ground_state": {"method": "r²SCAN", "program": "dft", "energy_above_hull_meV_per_atom": 69, "magnetic_order": "none"}, "notes_on_the_results": {"notes": ["The plasma frequency is 3.20 eV along a, 2.52 along b and 2.34 along c, with a root mean square of 2.72. On their own k-mesh, these sums have 0.52 states per eV and atom at the Fermi level.", "The resistivity times λ is 16.2 × 10⁻¹⁶ Ω m² along a, 23.3 along b and 27.2 along c, with a harmonic mean of 21.2.", "The remaining notes are on the crystal's structure and ground state.", "Another structure of this formula, one built by analogy with a form of Ce₃Ni₄Si₄, in space group Immm too but with its atoms arranged differently, lies 69 meV per atom below the crystal."]}, "run_times": {"this_property": ["r²SCAN single point with band energies, 5 runs (11 atoms, 240 k-points): from 6 s (bands at 77 k-points) to 25 s (bands at 520 k-points) on 16 vCPUs, summing to 89 s.", "BoltzTraP2, band interpolation and Boltzmann transport, 3 runs (11 atoms, 6 bands): from 3 s (77 irreducible k-points) to 5 s (210 irreducible k-points) on 4 vCPUs (Intel Xeon), summing to 12 s.", "Together these used 25 vCPU-minutes."]}}